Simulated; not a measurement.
{"formula": "MnCoAl12", "space_group": "Amm2", "property": "magnetic ground state among collinear orders", "method": {"name": "r²SCAN", "program": "dft", "known_error": "On metals of V to Ni other than oxides and halides in our tests, it told rightly whether a magnet has a net moment or is an antiferromagnet in 82 of 96, made strong magnets' net moments 14% too large on average, and gave moments to 13 of 22 that have no magnetic order. Its competing phases and elements may have used one too. Put on one zero, their energies agreed within 0.13 meV per atom in nine of ten, but about one magnetic run in fifty ended in another state."}, "notes": ["The moments are spins alone, and a site's is that within a sphere whose radius is about 0.4 of its atom's shortest bond.", "r²SCAN puts the magnetic metals Cr, Fe and Co too low in energy beside many of their compounds, so one that has been made can seem unstable, most of all where that element is among its competing phases.", "r²SCAN can give a metal moments that are too large, or that the real one lacks, and can choose the wrong order."], "caution": "Some of these results are doubtful; see the notes after them.", "structure": {"cell": {"a": 8.694, "b": 7.412, "c": 6.443}, "sites": [["Mn", "2a", 0, 0, 0], ["Co", "2b", 0.5, 0, 0.0728], ["Al", "4c", 0.1512, 0, 0.6813], ["Al", "4c", 0.3476, 0, 0.3867], ["Al", "4d", 0, 0.1811, 0.3291], ["Al", "4e", 0.5, 0.1824, 0.7432], ["Al", "8f", 0.252, 0.1772, 0.0322]], "relaxed_in": "r²SCAN", "starting_structure": "a guess, made by putting other elements into another crystal's structure, and relaxing or resizing it with learned potentials"}, "values": {"magnetic_order": "antiferromagnetic", "kind_of_order_is_decided_in_this_method": true, "net_moment_μB_per_formula_unit": 0.0, "site_moments_μB": {"Mn": [1.22, -1.22]}, "list_of_orders": [{"order": "the ground state's order (spins opposed in all of the Mn–Mn pairs at 4.90 Å, none at 7.40 Å and all at 8.72 Å)", "energy_meV_per_magnetic_atom": -16.1}, {"order": "spins opposed in all of the Mn–Mn pairs at 4.90 Å, none at 7.40 Å and none at 8.72 Å", "energy_meV_per_magnetic_atom": -12.1}, {"order": "spins opposed in half of the Mn–Mn pairs at 4.90 Å, all at 7.40 Å and none at 8.72 Å", "energy_meV_per_magnetic_atom": -4.4}, {"order": "spins opposed in half of the Mn–Mn pairs at 4.90 Å, all at 7.40 Å and all at 8.72 Å", "energy_meV_per_magnetic_atom": -3.5}, {"order": "parallel spins (0.9 μB on Mn)", "energy_meV_per_magnetic_atom": 0}]}, "ground_state": {"method": "r²SCAN", "program": "dft", "energy_above_hull_meV_per_atom": 27}, "notes_on_the_results": {"notes": ["By their coarse meshes of k-points, the list's energies can be several meV off.", "Spins are opposed in all of the Mn–Mn pairs at 4.91 Å and in none at 6.44 Å. The spins form alternating (120) layers, 3.4 Å apart.", "This is the lowest state found from 12 collinear starts. The list's distances and energies, per Mn, are from rougher runs with fewer k-points, on the structure relaxed from parallel spins. With the two compared states relaxed and with the full k-points, this state lies 16.5 meV per Mn below parallel spins. The list leaves out further states, from +1.4 up."]}}